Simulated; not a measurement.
{"formula": "SrAl4O7", "space_group": "C2/c", "property": "point defect", "of": {"defect": "interstitial Al"}, "method": {"name": "HSE06 supercell at one k-point, with the atoms held where r²SCAN left them after a search in PBEsol, and corrected for its size", "program": "VASP 6.6.1, with our DFT code for the band gap and the permittivities, and pydefect 0.10.1 for the correction", "known_error": "This sort of defect wasn't checked systematically, but donors' levels deeper than 0.1 eV were 0.3 eV from measured ones on average, and anion vacancies' 0.5 eV."}, "notes": ["Charges from +3 to +1 were calculated, in a supercell of 96 atoms whose images lie 10.6 Å apart. There, at one mean-value k-point, away from Γ, VASP relaxed nine defect structures with PBEsol, and then, with r²SCAN, the best at each charge that the defect held. A relaxation stops, often at its first step in the second functional, once it is predicted to gain under 4 meV more in the first or 8 meV in the second, and that gain is counted. One that runs out of steps may have up to 50 meV left. The size correction (after Kumagai and Oba) uses a static permittivity of 5.8 to 9.1 by axis.", "Only its likeliest places were calculated, so a lower one may have been missed. Only the nearest neighbours are listed, so longer bonds may be left out.", "The remaining notes are on the crystal's structure and ground state.", "The gap in r²SCAN is typically 20 to 30% too narrow, by our tests."], "caution": "Some of these results are doubtful; see the notes after them.", "values": {"host_band_gap_eV": 5.55, "stable_charges": null, "transition_levels": [{"charges": "+3/+1", "above_valence_band_eV": 3.52, "below_conduction_band_eV": 2.03}, {"charges": "+1/0", "above_valence_band_eV": null, "below_conduction_band_eV": null}]}, "structure": {"cell": {"a": 13.059, "b": 9.03, "c": 5.549, "beta": 106.18}, "sites": [["Sr", "4e", 0, 0.1894, 0.25], ["Al", "8f", 0.1215, 0.4402, 0.7654], ["Al", "8f", 0.1685, 0.0867, 0.7942], ["O", "4e", 0, 0.475, 0.25], ["O", "8f", 0.119, 0.0377, 0.045], ["O", "8f", 0.1249, 0.259, 0.6704], ["O", "8f", 0.1903, 0.445, 0.0971]], "relaxed_in": "r²SCAN", "starting_structure": "a measured one from the Crystallography Open Database"}, "ground_state": {"method": "r²SCAN", "program": "our DFT code", "energy_above_hull_meV_per_atom": 13, "magnetic_order": "none"}, "notes_on_the_results": {"notes": ["VASP then ran HSE06 on three of the defect's structures and on the perfect cell, with the atoms held. Those are the states that were stable in r²SCAN or might become so, and the hybrid hasn't tested any other charge. The valence-band top is the perfect cell's highest level, moved by r²SCAN's step from its k-point to the true top, and the gap of 5.5 eV is HSE06's by our DFT code.", "The study in r²SCAN has these doubts. No charge more negative than +1 was calculated. The defect may rearrange again to take more carriers, so which of those are stable isn't known. The hybrid ran only on its structures, so a level beside a charge of 0 isn't settled here either.", "As the Fermi level rises through the gap, the defect's charge seems to go from +3 to +1, then 0. (+3/+1) lies 3.52 eV above the valence-band top and 2.03 eV below the conduction-band bottom. It takes more than one electron at once (negative U), and there the charge +2 lies 0.51 eV higher. (+1/0) is shallow: no supercell had that charge, and a hydrogen-like model with a calculated band mass of 0.44 free-electron masses binds it by roughly 0.12 eV. No negative state was found to be stable in the gap.", "Counting from the valence-band top, the study from r²SCAN's energies, in the same gap, has (+3/+1) at 3.59 eV; (+1/0) shallow, about 0.12 eV from the conduction-band bottom by a hydrogen-like model. Not all of that study's levels are settled.", "At a charge of +3, it has 4 O at 1.79 to 1.84 Å, and one Al atom has moved 0.8 Å away from it. At a charge of +1, it has 2 O at 1.87 to 2.02 Å.", "No run was made at a charge of 0, so a deeper state there isn't ruled out. No run was made at a negative charge, since the search stops where PBEsol shows no level of the defect's own for more electrons, so such a state isn't ruled out. No search was made for a distortion that traps its electron on the host's atoms, and one so light is taken to stay free.", "HSE06 often makes so wide a gap too narrow, by a few tenths of an eV or, in the widest, by over 2 eV, so levels may lie further from one edge or both than is given, and one just inside the true gap may be missed."]}, "run_times": {"this_property": ["Our DFT code, r²SCAN single point (24 atoms, 32 k-points): 7 s on 4 vCPUs (AMD EPYC 9R45).", "Our DFT code, HSE06 single point (24 atoms, 24 k-points): 47 s on 16 vCPUs (AMD EPYC).", "Our DFT code, r²SCAN single point with band energies (24 atoms, 60 k-points, bands at 4 k-points): 12 s on 4 vCPUs (AMD EPYC).", "Our DFT code, r²SCAN DFPT Γ-point phonons, permittivity and Born charges with their ground state (24 atoms, 32 k-points, further k-points of its own for the field's response): 2.1 min on 4 vCPUs (Intel Xeon 6975P-C).", "pydefect, finite-size charge corrections, 15 runs: 2 to 4 s each on 4 vCPUs, summing to 37 s.", "Its runs, timed or not, include those on the perfect crystal, and the semilocal search for the defect's structures."]}}